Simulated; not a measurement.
{"material": "amorphous Si₆₁Ca₃₉ oxide", "nominal_atomic_percent": {"Ca": 14.94, "O": 61.69, "Si": 23.37}, "how_its_cells_were_made": "The learned potential PET-MAD-S 1.6 cooled 6 melts of about 100 atoms (starting temperature 3700 to 4300 K) at 82 to 94 K/ps, with its pressure corrected to DFT's, to 45% of their starting temperature, and then to 300 K in a few ps. VASP, in r²SCAN+rVV10 without spin, then relaxed each glass's atoms and volume at 0 K. Springs kept the hot anions from pairing. So fast a quench leaves more disorder than a real glass has, and the composition may really crystallise or unmix.", "cell": "Number 2 of 6. One cell's values scatter about the glass's.", "atoms_in_the_cell": {"Ca": 15, "O": 63, "Si": 24}, "structure": {"method": "A learned potential's quench, last relaxed in r²SCAN+rVV10 by our DFT code.", "cubic_cell_side_angstrom": 11.071, "positions_angstrom": {"Ca": [[9.24, 5.29, 7.41], [3.16, 7.79, 7.98], [3.29, 1.6, 4.97], [0.86, 6.2, 2.8], [0.11, 10.3, 3.47], [10.93, 8.62, 7.21], [5.48, 7.58, 2.56], [8.76, 6.94, 0.92], [2.76, 10.66, 10.88], [4.0, 4.54, 3.44], [5.07, 1.43, 1.82], [0.14, 3.56, 5.1], [0.55, 5.28, 9.66], [3.55, 3.52, 10.43], [9.17, 1.45, 7.99]], "O": [[7.36, 0.83, 0.48], [9.23, 10.61, 2.04], [7.09, 5.92, 6.54], [7.84, 1.49, 4.84], [9.18, 3.24, 6.24], [3.09, 1.71, 0.59], [4.08, 9.61, 6.66], [4.71, 9.16, 3.99], [6.07, 1.58, 9.37], [10.11, 10.42, 8.48], [6.93, 10.9, 3.03], [10.49, 7.73, 3.46], [9.59, 7.33, 6.03], [9.33, 3.32, 9.04], [8.97, 5.74, 9.75], [1.48, 3.29, 9.33], [0.77, 2.6, 1.34], [6.8, 5.82, 1.44], [2.61, 5.6, 10.65], [10.12, 4.25, 0.38], [3.25, 6.37, 2.08], [2.87, 2.56, 3.0], [7.18, 4.07, 4.75], [2.22, 0.04, 6.45], [8.59, 9.19, 4.23], [6.98, 7.65, 10.41], [4.6, 0.91, 7.27], [4.32, 3.66, 5.49], [0.37, 5.19, 7.06], [7.02, 10.23, 9.43], [2.31, 8.18, 0.35], [5.19, 3.63, 1.23], [2.59, 1.03, 8.74], [6.83, 2.45, 7.02], [6.0, 8.1, 6.04], [7.61, 3.7, 0.02], [10.6, 4.27, 2.98], [0.43, 9.67, 10.76], [5.52, 6.03, 4.19], [5.46, 7.03, 8.43], [3.02, 5.44, 7.15], [3.19, 9.78, 8.87], [4.57, 3.41, 8.14], [9.77, 0.55, 10.75], [6.28, 10.6, 5.61], [7.81, 8.11, 8.03], [0.32, 1.55, 7.4], [2.33, 2.92, 6.85], [9.1, 8.96, 10.35], [1.66, 0.2, 2.16], [5.04, 10.9, 0.1], [4.58, 7.36, 11.04], [0.88, 7.58, 9.18], [5.29, 1.47, 4.03], [0.0, 7.02, 0.58], [9.3, 2.16, 1.8], [7.48, 8.56, 1.88], [1.71, 5.28, 4.77], [10.85, 10.36, 5.77], [1.65, 7.5, 6.38], [5.7, 5.14, 10.23], [0.81, 1.43, 4.77], [8.11, 6.53, 4.1]], "Si": [[3.36, 10.86, 7.66], [9.25, 7.67, 4.51], [3.62, 3.95, 6.87], [1.64, 2.21, 8.19], [0.7, 0.53, 6.09], [6.92, 5.68, 4.83], [0.82, 8.05, 10.73], [2.06, 1.74, 1.85], [7.73, 2.87, 5.67], [6.6, 7.31, 7.25], [5.52, 2.06, 7.91], [6.35, 4.55, 0.61], [8.92, 4.22, 10.28], [10.16, 10.21, 10.04], [7.72, 8.78, 9.52], [10.46, 3.33, 1.7], [8.01, 9.72, 2.8], [6.54, 0.59, 4.43], [5.69, 6.74, 10.05], [1.6, 5.91, 6.26], [6.31, 0.29, 10.38], [5.17, 9.39, 5.48], [3.14, 6.77, 0.53], [8.89, 0.81, 1.03]]}}, "density": {"method": "The volume that VASP's r²SCAN+rVV10 gave after the learned potential's quench.", "known_error": "It was 4% from the measured density (root mean square) in 45 oxide glasses and dense films.", "g_per_cm3": 2.79}, "thermal_conductivity": {"method": "Calculated by the harmonic theory of Allen and Feldman, in r²SCAN+rVV10 without spin, by our plane-wave PAW DFT code. That relaxed the cell's atoms again at its volume, to 0.003 eV/Å, and found its force constants by perturbation theory, at 500 eV and Γ. They were interpolated to 4×4×4 wavevectors, with the long-ranged forces of the Born charges. A mode's diffusivity sums its couplings to the others by the heat flux, and we gave that sum's delta function a Gaussian's standard deviation of 1.3 meV, which is four spacings of the lower half of the modes. The modes have Bose–Einstein statistics, and the structure is frozen at every temperature. Anharmonicity, the long free paths of sound waves, any electrons' heat and a film's interfaces are left out.", "known_error": "It usually reads low, and it failed its check on films. For about 55 bulk oxide glasses at room temperature, it gave a median 0.8 of the measured value, and 0.65 to 1.1 for eight in ten. About a quarter of those were measured as diffusivities, which we multiplied by our own heat capacities. For 19 oxide and nitride films the median was 0.8 too, but that range was 0.5 to 1.6, and it predicted the changes between one laboratory's films no better than assuming none. In–Zn and In–Ga–Zn oxides read 0.45 to 0.75, and no oxide of Hf or Zr could be checked. Other temperatures are nearly unchecked, and the cold values can be much lower still, as Si₃N₄'s was at 100 K.", "at_300_k_w_per_m_k": 0.853, "along_x_y_and_z_at_300_k_w_per_m_k": [0.882, 0.896, 0.78], "by_temperature_w_per_m_k": {"100 K": 0.464, "150 K": 0.624, "200 K": 0.728, "250 K": 0.8, "300 K": 0.853, "400 K": 0.924, "500 K": 0.969, "600 K": 0.997}}, "dielectric_response": {"method": "Perturbation theory in r²SCAN+rVV10 by our DFT code, on a shifted 2×2×2 mesh, with the ions' part from the harmonic modes at Γ. One soft mode can dominate that part in a cell.", "known_error": "These weren't themselves checked against measurements. In 356 oxide cells both constants were a median 2% above those of a method in VASP, whose static constant erred by about 25% against measured oxides. That one was 1.6 to 1.8 times too high for five of nine films with much La or Zr, and only 0.4 to 0.6 of the four highest measured constants, those of Nb₂O₅, SrTa₂O₆, LaLuO₃ and a bismuth borate.", "electronic_dielectric_constant": 2.63, "static_dielectric_constant": 8.14, "mean_born_charges_e": {"Ca": 2.36, "O": -1.75, "Si": 3.11}}, "run_times": ["r²SCAN+rVV10 relaxation, perturbation theory with a field and Allen–Feldman sums in our DFT code (102 atoms): 475 s on 16 vCPUs (AMD EPYC)."]}